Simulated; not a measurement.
{"formula": "Rh5Ga2As", "space_group": "Pbam", "property": "surface energy and work function", "of": {"face": "(1 0 0)", "termination": "Rh, with Rh at 0.16 Å and Ga at 0.30 Å beneath it as cut"}, "method": {"name": "r²SCAN on a slab", "program": "dft", "known_error": "In our r²SCAN tests, work functions were 0.2 eV too low on average and up to 0.7 (37 faces of 16 crystals), and five elements' mean surface energies within 21% of measurement; compounds' are untested."}, "notes": ["The surface stress is rough: in our test on one face of a metal, it went from 0.8 to 1.9 N/m with the mesh and the thickness.", "The cut breaks 29.3 Rh–Rh (2.78 to 3.02 Å), 24.5 Rh–Ga (2.47 to 3.07 Å) and 4.9 Rh–As (2.73 Å) bonds per nm², for the two new faces together.", "The slab is bare and stoichiometric. A learned potential (PET-OMat) chose its cut and starting positions, from which r²SCAN relaxed it. A reconstruction may have been missed, and no other thickness was tried."], "values": {"surface_energy_J_per_m2": 1.79, "work_function_eV": 4.56, "tensile_surface_stress_averaged_over_directions_N_per_m": 0.7, "outer_atoms_move_out_from_slab_middle_A": {"Rh": -0.26}}, "structure": {"cell": {"a": 5.455, "b": 10.184, "c": 4.015}, "sites": [["Rh", "2a", 0, 0, 0], ["Rh", "4g", 0.1374, 0.2761, 0], ["Rh", "4h", 0.1673, 0.6033, 0.5], ["Ga", "4h", 0.1122, 0.8501, 0.5], ["As", "2c", 0, 0.5, 0]], "relaxed_in": "r²SCAN", "starting_structure": "a calculated one from the Materials Project", "slab": {"atoms": 32, "thickness_A": 10.9, "surface_cell": {"a": 4.02, "b": 10.18, "gamma": 90.0}}}, "ground_state": {"method": "r²SCAN", "program": "dft", "energy_above_hull_meV_per_atom": 12, "magnetic_order": "none"}, "run_times": {"this_property": ["The learned potential PET-OMat, first guess at the structure, which DFT may not use (16 atoms): 9 s on 4 vCPUs (AMD EPYC).", "The learned potential PET-OMat, screening and relaxations of candidate slabs, 3 runs (at most 112 atoms): from 45 s (1 face) to 3.1 min (14 faces) on 16 vCPUs (AMD EPYC), summing to 4.6 min.", "r²SCAN relaxation in a fixed cell, 4 runs (cell with vacuum): from 58 s (32 atoms, 63 k-points, 5 steps) to 3.7 min (80 atoms, 16 k-points, 6 steps) on 16 vCPUs (Intel Xeon), summing to 8.7 min.", "r²SCAN single point, 8 runs: from 35 s (16 atoms, 1,008 k-points) to 4.6 min (80 atoms, 36 k-points, cell with vacuum) on 16 vCPUs, summing to 14 min.", "Together these used 7.3 vCPU-hours.", "These runs were for 4 cuts of its faces together."]}}